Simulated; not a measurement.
{"formula": "BaCr2Nb2O11", "space_group": "C2", "property": "band gap and magnetic moments under pressure", "method": {"name": "r²SCAN+U (U = 1 eV on Cr), from cells of slightly less and more volume with the shape and atoms relaxed, at 0 K", "program": "dft", "known_error": "In our tests of r²SCAN on nine mostly stiff crystals without moments, the gap's dE/d ln V was on average 1.0 eV from the measured one and its dE/dP 7 meV per GPa, though a soft crystal's error per GPa can be many times that, and those tests say nothing of a magnet's slopes."}, "notes": ["The remaining notes are on the crystal's structure and ground state.", "r²SCAN+U can choose the wrong magnetic order, or give one to a crystal that really has none.", "With a U, an order of the d orbitals can distort a crystal far more than it really does."], "structure": {"cell": {"a": 9.492, "b": 5.502, "c": 9.954, "beta": 108.29}, "sites": [["Ba", "2a", 0, 0, 0], ["Cr", "4c", 0.105, 0.5207, 0.8062], ["Nb", "4c", 0.1288, 0.015, 0.3947], ["O", "2b", 0, 0.0994, 0.5], ["O", "4c", 0.003, 0.2719, 0.2351], ["O", "4c", 0.0082, 0.7819, 0.7314], ["O", "4c", 0.1642, 0.5748, 0.9755], ["O", "4c", 0.2386, 0.7896, 0.5204], ["O", "4c", 0.242, 0.9886, 0.2499]], "relaxed_in": "r²SCAN+U (U = 1 eV on Cr)", "starting_structure": "a calculated one from the Open Quantum Materials Database"}, "values": {"gap_slope_with_pressure_meV_per_GPa": null, "gap_slope_with_log_volume_eV": null, "least_direct_gap_slope_with_log_volume_eV": null, "log_moment_slope_with_log_volume": null, "hydrostatic_bulk_modulus_GPa": null}, "ground_state": {"method": "r²SCAN+U", "program": "dft", "energy_above_hull_meV_per_atom": 96, "band_gap_eV": 0.65, "magnetic_order": "antiferromagnetic"}, "notes_on_the_results": {"notes": ["Under pressure the structure rearranges, with atoms moving by up to 0.15 Å, so the numbers that follow may be far off, and don't count as results. With 2% less and more volume (steps of 0.02 in ln V), and the shape and atoms relaxed, in the same magnetic order, the pressure changes by +0.70 and −1.07 GPa, which is a bulk modulus of 44.3 GPa. Each 1% of volume changes a by 0.42%, b by 0.37% and c by 0.26%, and the angles too. The r²SCAN+U gap changes by −25 meV when squeezed and by +32 meV when stretched, so dE/d ln V is 1.43 eV and dE/dP is −32.3 meV per GPa. The least direct gap changes by −20 meV when squeezed and by +23 meV when stretched, so its dE/d ln V is 1.08 eV and its dE/dP is −24.4 meV per GPa. The integral of the spin density's size, which is 0.15 μB per atom, changes by −0.15% when squeezed and by +0.26% when stretched, so d ln m/d ln V is 0.10.", "The remaining notes are on the crystal's structure and ground state.", "The crystal's relaxation began in space group R-3m with 16 atoms in the primitive cell, and didn't keep that symmetry.", "In our tests on oxides of tetravalent or pentavalent Cr, so narrow a gap in r²SCAN with a U was typically a quarter of HSE06's. So it may be several times too narrow, though the only one that we could set against measurement was too wide."]}, "run_times": {"this_property": ["r²SCAN+U relaxation in a fixed cell, 9 runs (32 atoms, 80 k-points, spin-polarised): from 2.0 min (8 steps) to 3.4 min (9 steps) on 16 vCPUs (AMD EPYC), summing to 23 min.", "r²SCAN+U single point with band energies, 3 runs (32 atoms, 80 k-points, spin-polarised): from 52 s (bands at 26 k-points) to 67 s (bands at 19 k-points) on 16 vCPUs (AMD EPYC), summing to 2.9 min.", "Together these used 6.9 vCPU-hours."]}}